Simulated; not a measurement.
{"formula": "TiGe2", "space_group": "Fddd", "property": "dilute substitutional solute", "of": {"solute": "C", "on_the_site_of": "Ge"}, "method": {"name": "r²SCAN supercell, relaxed in a fixed cell and corrected for its strain", "program": "dft", "known_error": "In pure non-magnetic metals, plain r²SCAN missed 22 measured heats of solution by 0.13 eV on average and up to 0.5, 32 changes of volume by 0.6 Å³ and up to 3.8, with transition metals' the worst, and 18 bindings with a vacancy by 0.07 eV and up to 0.2, and all three heats at saturation were 0.3 to 0.7 eV too high; no compound was checked."}, "notes": ["One atom of C took the place of one of Ge in a supercell of 48 atoms that repeats every 10.0 Å, and the atoms were relaxed in the fixed cell.", "No site between the atoms was calculated, and C usually prefers one in a metal. Each relaxation kept its starting symmetry, so a lower form with less would have been missed. Zero-point motion and the entropy of vibrations are left out.", "The remaining notes are on the crystal's structure and ground state.", "A real form can lie above another if it is made at high pressure or temperature. DFT can also misrank two forms, as r²SCAN puts rutile above anatase, and hcp Co above bcc."], "caution": "The crystal's structure or ground state is in some doubt; see the notes after the results.", "structure": {"origin_choice": 2, "cell": {"a": 5.031, "b": 8.618, "c": 8.755}, "sites": [["Ti", "8a", 0.125, 0.125, 0.125], ["Ge", "16f", 0.125, 0.4572, 0.125]], "relaxed_in": "r²SCAN", "starting_structure": "a calculated one from the Materials Project"}, "values": {"replaces": "Ge", "heat_of_solution_from_its_element_eV": 3.18, "chemical_potential_of_the_replaced_atom_for_that_heat_from_its_element_eV": 0.0, "heat_of_solution_at_saturation_eV": 4.13, "change_of_volume_Å3_per_solute_atom": -7.7}, "ground_state": {"method": "r²SCAN", "program": "dft", "energy_above_hull_meV_per_atom": 48, "magnetic_order": "none"}, "notes_on_the_results": {"notes": ["Its heat of solution on Ge is 3.18 eV, counted from graphite (space group P6_3/mmc). That is for the growth of the host that favours the solute most, with a chemical potential, counted from the element at 0 K, of 0.00 eV for Ge, in equilibrium with solid Ti₅Ge₄ from the Materials Project. At saturation the heat on Ge is 4.13 eV, with chemical potentials, counted from the elements at 0 K, of −0.95 eV for C and 0.00 eV for Ge, in equilibrium with elemental Ge and solid Ti₅Ge₃C (structure by analogy). That heat depends on how stable solid Ti₅Ge₃C really is, for which only a predicted structure was used. The higher that is, the less dissolves there. The other elements' sites weren't calculated, and may be cheaper. The host lies 48 meV per atom above its competing phases, which set the chemical potentials. Its own atoms' are on average that much higher, and one element's may be several times that, which would shift the heats.", "Relaxing moves the nearest atoms: 5 Ti by 0.02 to 0.32 Å inwards; 5 Ge by 0.03 Å inwards on average. By the cell's stress and the host's bulk modulus, each atom of C would shrink the crystal by 7.7 Å³, or 49% of a mean atom's volume. For the fixed cell's strain, 0.02 eV has been taken off its energy there. No moment was put on the solute.", "The remaining notes are on the crystal's structure and ground state.", "Another structure of this formula, one built by analogy with a form of HfGe₂, in space group Cmcm, lies 10 meV per atom below the crystal."]}, "run_times": {"this_property": ["Choice of a supercell: 3 s on 16 vCPUs (AMD EPYC).", "r²SCAN single point, 3 runs (6 atoms, 12×12×12 k-mesh): 22 to 30 s each on 4 vCPUs (AMD EPYC), summing to 79 s.", "r²SCAN single point, 2 runs (48 atoms): 99 s (3×3×3 k-mesh, spin-polarised) and 3.7 min (6×6×6 k-mesh) on 16 vCPUs (AMD EPYC).", "r²SCAN relaxation in a fixed cell, 2 runs (48 atoms, 3×3×3 k-mesh): 44 s (4 steps) and 70 s (7 steps) on 16 vCPUs (AMD EPYC).", "Together these used 2.0 vCPU-hours.", "Its runs, timed or not, include those on the perfect crystal, but not any shared ones behind its elements' energies and its competing phases."]}}